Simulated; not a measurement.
{"formula": "BaTa2V2O11", "space_group": "R-3m", "property": "point defect", "of": {"defect": "Ba vacancy"}, "method": {"name": "r²SCAN supercell at one k-point, searched from several starting structures in PBEsol, corrected for its size, and set against HSE06's band edges", "program": "VASP 6.6.1, with our DFT code for the band edges and the permittivity, and pydefect 0.10.1 for the correction"}, "notes": ["Only the nearest neighbours are listed, so longer bonds may be left out. In such a compound of Ta and V, HSE06's gap may be too wide as well as too narrow, and the levels' depths err with it. The edges' error also passes into the formation energies of charged states, and of those with a shallow or localised carrier.", "The remaining notes are on the crystal's structure and ground state.", "In our tests on thirteen oxides of pentavalent V, the gap in r²SCAN was from 13% narrower than the measured one to 30% wider, and more often wider.", "With spin–orbit coupling a gap in r²SCAN is usually too narrow, so it needn't be nearer the real one than the gap without."], "caution": "Some of these results are doubtful; see the notes after them.", "values": {"host_band_gap_eV": 4.09, "stable_charges": null, "transition_levels": [{"charges": "+1/0", "above_valence_band_eV": null, "below_conduction_band_eV": null}, {"charges": "0/-2", "above_valence_band_eV": null, "below_conduction_band_eV": null}], "formation_energy_with_fermi_level_at_valence_band_top_eV": {"+1": 2.35, "0": null, "-2": 5.68}, "formation_energy_with_fermi_level_in_mid_gap_eV": 1.59, "growth_for_these_energies": {"favours_the_defect": "most", "chemical_potentials_from_elements_at_0_K_eV": {"Ba": -7.04}, "in_equilibrium_with": ["O₂ gas at 1000 K and 1 bar", "solid TaVO₅ from the Materials Project"]}, "opposite_growth": {"chemical_potentials_from_elements_at_0_K_eV": {"Ba": -5.29}, "in_equilibrium_with": ["solid BaTa₂O₆ (structure by analogy)", "solid Ba₂V₂O₇ from the Materials Project", "solid BaV₈O₁₆ from the Materials Project"], "adds_to_formation_energy_eV": 1.75}, "unpaired_electrons": {"+1": 1, "0": 0, "-2": 0}}, "structure": {"cell": {"a": 5.552, "c": 28.278}, "sites": [["Ba", "3a", 0, 0, 0], ["Ta", "6c", 0, 0, 0.1307], ["V", "6c", 0, 0, 0.3984], ["O", "6c", 0, 0, 0.3404], ["O", "9d", 0.5, 0, 0.5], ["O", "18h", 0.1614, 0.8386, 0.0832]], "relaxed_in": "r²SCAN", "starting_structure": "a calculated one, made by putting other elements into a structure from the Materials Project or the Crystallography Open Database and relaxing it with the learned potential PET-OMat"}, "ground_state": {"method": "r²SCAN", "program": "our DFT code", "energy_above_hull_meV_per_atom": 0, "magnetic_order": "none"}, "notes_on_the_results": {"notes": ["By its imaginary polar vibration the perfect crystal would distort at 0 K, and these numbers are for the undistorted form.", "Charges from +2 to −2 were calculated, in a supercell of 48 atoms whose images lie 9.6 Å apart. There, at one mean-value k-point, away from Γ, VASP relaxed 26 defect structures with PBEsol, and then, with r²SCAN, the best at each charge that the defect held. A relaxation stops, often at its first step in the second functional, once it is predicted to gain under 4 meV more in the first or 8 meV in the second, and that gain is counted. One that runs out of steps may have up to 50 meV left. The size correction (after Kumagai and Oba) uses a static permittivity taken as 12 to 51 by axis. In our DFT code's perturbation theory with r²SCAN a polar vibration is imaginary, at 36i cm⁻¹, so the crystal has no static permittivity of its own, and that vibration is taken as real and very soft.", "Aligned by the mean electrostatic potential, HSE06's valence-band top lies 0.66 eV below r²SCAN's, and its conduction-band bottom 0.40 eV above r²SCAN's, whose gap is 3.03 eV with the supercell's settings. These values leave out spin–orbit coupling, which narrows the ground state's gap by 0.10 eV. Unless it is said below, a deep level stays put while those edges move, so its depth changes by that edge's shift.", "At a charge of −2, its 12 nearest O (at first 2.82 to 3.21 Å away) move about 0.1 Å outwards. At a charge of +1, with one unpaired electron and 90% of the atoms' spin on two O, one O atom nearby moves 1.6 Å, and then has 1 O at 1.34 Å, while one other O atom moves 0.9 Å away from the site.", "At a charge of 0 it or the atoms near it can rearrange, but the best such structure that was found misses being stable by 0.27 eV where it comes nearest: one O atom nearby moves 1.0 Å, and then has 1 O at 1.47 Å, while 2 other O atoms move 0.7 Å.", "The following capture's numbers are only for information, and aren't settled, since the energy of one of its two charges isn't. At a charge of +1 the defect can capture an electron from the conduction-band bottom, which frees 2.71 eV. The atoms then rearrange, by 17.7 amu^½ Å in mass-weighted distance, and give 1.66 eV to phonons, so the emission peaks at 1.05 eV. Of that relaxation, 0.39 eV is the correction for the cell's size, mostly for the ions' polarisation beyond it. The motion and its forces are only those within the cell. An atom moves by 1.5 Å or more, so that distance is too long if a like site lies nearer. By the forces that set off that motion, the phonons' mean energy is 71 meV, and so the Huang–Rhys factor is 23. That makes the band 0.81 eV wide at half its height in the cold, and 0.86 eV at 300 K. The two states' parabolas cross 0.17 eV up, which is the classical barrier to capture without light. Any error in HSE06's gap passes into these energies. This capture is at the level (+1/0), 1.38 eV above the valence-band top and 2.71 eV below the conduction-band bottom. That isn't among the levels above, since the state at a charge of 0 misses being stable by 0.27 eV where it comes nearest. In that state, one O atom nearby moves 1.0 Å, and then has 1 O at 1.47 Å, while 2 other O atoms move 0.7 Å.", "At a charge of +2 at least one starting structure didn't settle, or rearranged the whole cell, and is left out. At a charge of 0 or above, the vacancy's holes can bond the anions around it in many ways. So further starting structures brought those anions together, or moved one towards the empty site. The most promising new structures, if any, were also relaxed in r²SCAN, and count where it finds them clearly lower. A still lower one isn't ruled out.", "The closed shell at a charge of 0 came out unstable beside a stable open one, from whose structure it wasn't started. So a lower form or spin of it may have been missed, and its energy and levels aren't settled.", "These numbers aren't settled, and are only for information. The charges that came out stable are +1 and −2. With the Fermi level at the valence-band top, the formation energy came out at 3.73 eV at a charge of 0. Counted from the valence-band top, the runs put the level (+1/−2) at 1.11 eV.", "With the Fermi level at the valence-band top, the formation energy is 4.90 eV at a charge of −1. By these runs that charge is never stable.", "O₂ is taken as no richer than at 1000 K and 1 bar, and all else is at 0 K. With the Fermi level less than 1.25 eV below the conduction-band bottom its energy is below zero, so it would form until it had pushed the Fermi level back."], "on_the_method": {"known_error": "This sort of defect wasn't checked systematically, but donors' levels deeper than 0.1 eV were 0.4 eV from measured ones on average, and anion vacancies' 0.6 eV; formation energies were 0.5 eV off for Schottky and Frenkel pairs, nearly all in halides, and a like calculation of neutral oxygen vacancies was 0.8 eV off."}}, "run_times": {"this_property": ["Our DFT code, r²SCAN single point (16 atoms, 32 k-points): 7 s on 4 vCPUs (Intel Xeon).", "Our DFT code, HSE06 single point with band energies (16 atoms, 25 k-points, bands at 2 k-points): 37 s on 16 vCPUs (Intel Xeon).", "Our DFT code, r²SCAN single point with band energies (16 atoms, 81 k-points, bands at 4 k-points): 8 s on 4 vCPUs (Intel Xeon).", "Our DFT code, r²SCAN DFPT Γ-point phonons, permittivity and Born charges with their ground state (16 atoms, 32 k-points, further k-points of its own for the field's response): 28 s on 16 vCPUs (AMD EPYC).", "Our DFT code, r²SCAN DFPT Γ-point phonons with their ground state (16 atoms, 196 k-points): 60 s on 16 vCPUs (AMD EPYC).", "pydefect, finite-size charge corrections, 32 runs: 2 to 6 s each on 4 vCPUs, summing to 1.8 min.", "Its runs, timed or not, include those on the perfect crystal, and any on an element, but not those behind its hull of competing phases."]}}